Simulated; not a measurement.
{"formula": "SrRh2Zn2", "space_group": "I4/mmm", "property": "optical response and colour of a metal", "method": {"name": "r²SCAN", "program": "dft", "known_error": "In our tests on 21 metals, its reflectance near 633 nm missed the measured one by 4 percentage points in the median, but by 19 to 28 in copper, TiN and AuAl₂, and in an earlier test by 38 in VN."}, "notes": ["The spectrum is that of independent particles, without local fields or spin–orbit coupling. The free electrons' damping isn't calculated, but taken as 0.1 eV. The transitions between bands are smeared by 0.1 eV, and their lifetimes, which would smooth peaks and dips, are left out.", "A reflectance is a flat surface's at normal incidence, and the colour is that of its mirror reflection in daylight. They and ε are means over polarisations. The film is free-standing and has that mean ε, and the sunlight is AM1.5G. The sphere is far smaller than the wavelength, and a value for a range is a mean over photon energy.", "The lowest plasmon is taken as the first energy at which ε₁ rises through zero with an ε₂ under 2, or under 5 if that zero is sharp. The strongest peak of energy loss can lie far higher. Over 8 eV ε₁ often grazes zero, so the plasmon can be many eV wide, and another zero could have counted. Its energy hasn't been tested against measurement."], "structure": {"cell": {"a": 4.296, "c": 10.255}, "sites": [["Sr", "2a", 0, 0, 0], ["Rh", "4e", 0, 0, 0.3788], ["Zn", "4d", 0, 0.5, 0.25]], "relaxed_in": "r²SCAN", "starting_structure": "a calculated one from the Alexandria database"}, "values": {"unscreened_plasma_energy_of_free_electrons_eV": 3.92, "least_unscreened_plasma_energy_over_polarisations_eV": 3.31, "polarisation_of_plasmon_and_onset": "along c", "lowest_plasmon_eV": 11.26, "interband_onset_eV": null, "reflectance_percent": {"450 nm": 56, "550 nm": 57, "633 nm": 57, "650 nm": 57}, "permittivity_at_633_nm": {"ε1": -1.3, "ε2": 24}, "interband_ε2": {"0.5 eV": 25, "0.75 eV": 33, "1 eV": 32, "1.25 eV": 25, "1.5 eV": 23, "2 eV": 23, "3 eV": 12, "5 eV": 4.5}, "plasmonic_quality_−ε1/ε2_at_633_nm": 0.05, "colour_CIELAB": {"L*": 80, "a*": 0, "b*": 1, "C*": 1}, "sunlight_absorbed_by_an_opaque_piece_percent": 42, "daylight_through_a_10_nm_film_percent": 21, "width_of_hyperbolic_range_eV": 0.0, "absorption_of_a_small_sphere_in_water_um2_per_um3": {"400 to 700 nm": 16, "700 to 1350 nm": 5.2}, "mean_interband_ε2_from_800_to_2500_nm": 28}, "ground_state": {"method": "r²SCAN", "program": "dft", "energy_above_hull_meV_per_atom": 86, "magnetic_order": "none"}, "notes_on_the_results": {"notes": ["The free electrons' plasma energy is 3.92 eV (3.3 across c and 4.9 along c). The plasmon is given for light polarised along c, where the crystal conducts best. That polarisation's ε₁ first rises through zero at 1.95 eV, but with an ε₂ of 18 that is too damped to count as a plasmon. The lowest zero that is sharp, or has little loss, is the plasmon at 11.26 eV. By axis, the lowest plasmons are: 6.53 eV (a zero at 0.49 eV is too damped) across c and none under 8 eV (a zero at 1.95 eV is too damped) along c.", "Up to 8 eV, the mean ε₂ of the transitions between bands has a local peak of 33 at 0.8 eV. For light polarised along c, the ε₂ of the transitions between bands is already over 1 at 0.3 eV, the lowest energy that is looked at, so no onset is given. A clear window, in which it stays under 1 just above the plasmon, is looked for only where the plasmon lies under 5 eV.", "At 633 nm, depending on the polarisation, it reflects 60% across c and 52% along c, a contrast of 8 points.", "The absorption of a small sphere of it in water has no strong, clear peak between 0.5 and 5 eV, but rises to 106 μm² per μm³ by 5 eV. The sphere's plasmon needs ε₁ near −3.5 and a small ε₂.", "From 0.50 eV to 1.89 eV, ε₁ is negative for one polarisation and positive for another, and that is the widest of several such stretches. But to count as hyperbolic it has to be larger in size than ε₂ in both, and no such range is 0.05 eV wide. Within that stretch it comes nearest at 0.80 eV, where ε is 16 + 31i across c and −25 + 45i along c."]}, "run_times": {"this_property": ["r²SCAN single point with independent-particle optics (5 atoms, 600 k-points, 79 bands, k·p interpolation between the k-points): 47 s on 4 vCPUs (Intel Xeon)."]}}